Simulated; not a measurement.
{"formula": "CaPtInSn", "space_group": "C2/m", "property": "relaxed structure and formation energy", "method": {"name": "r²SCAN", "program": "our DFT code", "known_error": "On alloys and other crystals with few anions or none in our tests, it missed measured formation enthalpies by 0.05 eV per atom and volumes by 1.5% on average. Its competing phases and elements may have used any of our builds. Put on one zero, their energies agreed within 0.13 meV per atom in nine of ten, but about one magnetic run in fifty ended in another state."}, "notes": ["A learned potential took the relaxation's first steps, and DFT finished it. No distortion of lower symmetry was looked for, except any that an order of spins or orbitals brings, so the crystal may be unstable against one.", "The values with spin–orbit coupling rest on a further run, with no atom moved. All the others leave it out. In our tests on six compounds, our DFT code and VASP differed by 0.01 eV per atom on average in the coupling's effect on the formation energy.", "The hull is built from a list of measured and predicted phases of these elements, in the same method. Most of those were relaxed by a learned potential and then loosely by DFT, which in a few left the potential's cell as it was.", "In our tests the cohesive energies of 22 transition metals missed by 0.4 eV per atom on average, and a compound carries its elements' errors in proportion.", "The states at the Fermi level are averaged over about 0.1 eV.", "The formation energy is relative to fcc Ca, fcc Pt, tetragonal In and grey Sn.", "r²SCAN puts grey tin, the reference for Sn, about 0.1 eV per atom too far below white tin, the metal (against the real difference in Mehl et al., arXiv:2010.07168). So a metal's formation energy can be about 0.1 eV too high for each Sn atom, as our fit to measured intermetallics also finds, with a wide scatter. That changes its energy above the hull only where elemental Sn is a competing phase."], "values": {"formation_energy_eV_per_atom": -0.814, "energy_above_hull_meV_per_atom": 0, "cohesive_energy_eV_per_atom": 4.17, "band_gap_eV": 0.0, "states_at_fermi_level_per_eV_per_atom": 0.29, "unenhanced_sommerfeld_coefficient_mJ_per_K2_per_mol_of_atoms": 0.69, "density_g_per_cm3": 8.59, "volume_Å3_per_atom": 22.65, "magnetic_order": "none", "formation_energy_with_spin_orbit_eV_per_atom": -0.801, "band_gap_with_spin_orbit_eV": 0.0, "states_at_fermi_level_with_spin_orbit_per_eV_per_atom": 0.3, "dimensions_of_bonding": 3, "is_polar": false, "nearest_neighbours_Å": {"Pt–Sn": 2.75, "Pt–In": 2.78, "Ca–Pt": 3.03}, "neighbours": {"Ca": "3 Pt (1 at 3.03 and 2 at 3.25 Å), 5 In (2 at 3.26, 1 at 3.47 and 2 at 3.54 Å) and 5 Sn (2 at 3.26, 1 at 3.46 and 2 at 3.53 Å)", "Pt": "3 Sn at 2.75 Å, 3 In (1 at 2.78 and 2 at 2.84 Å) and 3 Ca (1 at 3.03 and 2 at 3.25 Å)", "In": "3 Pt (1 at 2.78 and 2 at 2.84 Å), 1 Sn at 3.04 Å, 3 In (1 at 3.18 and 2 at 3.27 Å) and 5 Ca (2 at 3.26, 1 at 3.47 and 2 at 3.54 Å)", "Sn": "3 Pt at 2.75 Å, 1 In at 3.04 Å, 3 Sn (1 at 3.09 and 2 at 3.36 Å) and 5 Ca (2 at 3.26, 1 at 3.46 and 2 at 3.53 Å)"}, "lowest_mixture_of_other_formulas": [{"formula": "Ca2Pt2In3Sn", "space_group": "Cm", "share_of_atoms": 0.5, "formation_energy_eV_per_atom": -0.824, "structure_is_from": "OQMD"}, {"formula": "Ca2Pt2InSn3", "space_group": "Cm", "share_of_atoms": 0.5, "formation_energy_eV_per_atom": -0.793, "structure_is_from": "OQMD"}], "energy_above_that_mixture_meV_per_atom": -5}, "structure": {"cell": {"a": 10.794, "b": 4.447, "c": 7.55, "beta": 90.84}, "sites": [["Ca", "4i", 0.0704, 0, 0.2493], ["Pt", "4i", 0.2105, 0, 0.7406], ["In", "4i", 0.3568, 0, 0.0466], ["Sn", "4i", 0.3608, 0, 0.4495]], "relaxed_in": "r²SCAN", "before_relaxation": {"source": "a calculated one from the Open Quantum Materials Database", "space_group": "C2/m", "cell": {"a": 10.769, "b": 4.439, "c": 7.694, "beta": 90.62}, "sites": [["Ca", "4i", 0.0694, 0, 0.2489], ["Pt", "4i", 0.2121, 0, 0.7408], ["In", "4i", 0.3571, 0, 0.0462], ["Sn", "4i", 0.3613, 0, 0.4496]]}}, "notes_on_the_results": {"notes": ["Another structure of this formula, one from OQMD in space group Cmc2_1, lies 3 meV per atom below the crystal, which counts as a tie, and has nearly the same volume.", "No moments survive from a start with parallel spins."]}, "run_times": {"relaxation_and_ground_state": ["The learned potential PET-MAD, first guess at the structure, which DFT may not use (8 atoms): 9 s on 4 vCPUs (Intel Xeon).", "Our DFT code, r²SCAN single point, 3 runs (8 atoms): from 10 s (200 k-points, light settings) to 16 s (200 k-points, spin-polarised, light settings) on 4 vCPUs (Intel Xeon), summing to 40 s.", "Our DFT code, r²SCAN single point (8 atoms, 540 k-points): 7 s on 16 vCPUs (AMD EPYC).", "Our DFT code, r²SCAN relaxation, 2 runs (8 atoms): 11 s (540 k-points, 4 steps) and 17 s (240 k-points, 6 steps) on 16 vCPUs.", "Our DFT code, r²SCAN single point with band energies (8 atoms, 240 k-points, bands at 353 k-points): 9 s on 16 vCPUs (AMD EPYC).", "Our DFT code, r²SCAN single point with density of states (8 atoms, 108 k-points, 864-point k-mesh for the density of states): 6 s on 16 vCPUs (AMD EPYC).", "Our DFT code, r²SCAN+SOC single point with density of states (8 atoms, 108 k-points, 864-point k-mesh for the density of states): 39 s on 16 vCPUs (Intel Xeon).", "Together these used 27 vCPU-minutes."]}}